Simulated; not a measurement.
{"formula": "NH4MgBr3", "space_group": "P6_3", "property": "electric field gradients and quadrupole couplings", "method": {"name": "r²SCAN+rVV10", "program": "dft", "known_error": "In our tests on 74 crystals, 83 quadrupole couplings of various elements lay typically 10% from the measured ones, and within 25% four times in five, though small ones can be far off."}, "notes": ["The gradients are for atoms at rest. Vzz is the tensor's principal value of largest size. A coupling is the size of eQVzz/h, for the isotope's tabulated quadrupole moment Q (Stone, IAEA, INDC(NDS)-0833, 2021). A site's number counts its element's sites in the structure's order.", "Our tests had no ²H, and no ¹⁴N in a molecule. Where water or a CH₃, NH₃ or NH₄ group turns, a measured coupling is an average, and can be far smaller.", "The remaining notes are on the crystal's structure and ground state.", "The gap in r²SCAN+rVV10 is typically 20 to 30% too narrow, by our tests."], "caution": "The crystal's structure or ground state is in some doubt; see the notes after the results.", "values": {"sites": {"N": {"Vzz_1e21_V_per_m2": 0.3, "asymmetry": 0.0, "isotope": "14N", "quadrupole_coupling_size_MHz": 0.15, "highest_NQR_line_MHz": 0.113}, "H1": {"Vzz_1e21_V_per_m2": 3.16, "asymmetry": 0.0, "isotope": "2H", "quadrupole_coupling_size_MHz": 0.218, "highest_NQR_line_MHz": 0.164}, "H2": {"Vzz_1e21_V_per_m2": 2.89, "asymmetry": 0.0, "isotope": "2H", "quadrupole_coupling_size_MHz": 0.199, "highest_NQR_line_MHz": 0.15}, "Mg": {"Vzz_1e21_V_per_m2": -0.186, "asymmetry": 0.0, "isotope": "25Mg", "quadrupole_coupling_size_MHz": 0.897, "highest_NQR_line_MHz": 0.269}, "Br": {"Vzz_1e21_V_per_m2": -8.05, "asymmetry": 0.58, "Vzz_axis": "at right angles to c", "isotope": "79Br", "quadrupole_coupling_size_MHz": 60.1, "highest_NQR_line_MHz": 31.7}}}, "structure": {"cell": {"a": 7.41, "c": 6.5}, "sites": [["N", "2b", "1/3", "2/3", 0], ["H", "2b", "1/3", "2/3", 0.1576], ["H", "6c", 0.201, 0.6664, 0.9503], ["Mg", "2a", 0, 0, 0.1861], ["Br", "6c", 0.1202, 0.3251, 0.4349]], "relaxed_in": "r²SCAN+rVV10", "starting_structure": "a calculated one from the Alexandria database"}, "ground_state": {"method": "r²SCAN+rVV10", "program": "dft", "energy_above_hull_meV_per_atom": 8, "magnetic_order": "none"}, "notes_on_the_results": {"notes": ["By Löwdin's projections, Br's p orbital along the axis of Vzz holds 1.93 electrons, and the two across it 1.89 each on average. These counts move charge from anions to cations, so they compare only between sites with like neighbours, and to about 0.03 electron. In our tests an imbalance of under 0.2 electron followed the gradient poorly.", "The remaining notes are on the crystal's structure and ground state.", "The crystal's relaxation moved far from the starting structure."]}, "run_times": {"this_property": ["r²SCAN+rVV10 single point with electric field gradients (18 atoms, 150 k-points): 22 s on 4 vCPUs (Intel Xeon).", "r²SCAN+rVV10 single point (18 atoms, 150 k-points): 31 s on 4 vCPUs (Intel Xeon).", "Together these used 3.5 vCPU-minutes."]}}